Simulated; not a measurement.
{"material": "amorphous SiO₂/largely crystalline HfO₂ with an oxide layer of 75% Ca and 25% La", "family": "dipole layers between amorphous silica and largely crystalline hafnia", "design": {"dopant": "La", "codopant": "Ca", "share": 75}, "added_cations_1e14_per_cm2": {"Ca": 5.44, "La": 1.81}, "method": "Learned potentials made this structure. NEP89 quenched the two films, and PET-MAD relaxed them, and then, with every mass set to 25 u, melted the middle of the stack at 5000 K, held it at 3200 K for 4.5 ps, cooled it to 1400 K in 9 ps and then to 100 K, and relaxed it. r²SCAN at 500 eV (PAW, Γ point, dipole correction) then relaxed it for up to 12 steps, towards 0.12 eV/Å. Atoms tagged 0 stayed where the potentials put them, and those tagged 2 moved as one body. The undoped stacks' and crystalline oxides' values were calculated beforehand in the DFT code, with the same PAW files. A threshold shift is the vacuum step of a blank, which is the same stack with a layer of HfO₂, less this stack's.", "check_against_measurements": "This method missed its check: for six elements, differences between mean shifts were 0.32 V off, where 0.25 was allowed and predicting no change gives 0.44. That supports a large change's direction, and not its size. The other quantities are unchecked. No measured shift was compared for Ca.", "limits": "There is no silicon channel, gate metal or fixed charge, and the layer was put at the interface by hand. The potentials have no explicit long-range electrostatics. PET-MAD's energies favour large dipoles more than r²SCAN's do, so it probably exaggerates differences between layers. The slab's free faces can set its gap. The melt's height is fixed by an assumed volume for each oxide, which the added thickness mostly repeats.", "note": "This is one small glass. Its step scatters from glass to glass by 0.6 to 1.2 V, depending on the layer, so only the mean of many is a prediction. A state's shares are as the DFT code divides it among the atoms, and another division would give other shares.", "zero_of_the_shifts": "The blank only adds HfO₂ to HfO₂, which should shift nothing, yet its vacuum step lies 0.26 ± 0.05 V from that of the stack with no layer, for an unknown cause. So the zero of these shifts is unsure by about that much, and those from the blank were mostly more negative than the measured ones.", "threshold_shift_of_all_cells_V": {"mean": -0.811, "standard_error": 0.077, "cells": 128, "mean_from_the_stack_with_no_layer": -0.547}, "r2SCAN": {"vacuum_step_hafnia_less_silica_eV": -1.809, "slab_gap_eV": 3.386, "highest_filled_state_shares": {"O": 0.94, "Si": 0.05, "Hf": 0.0, "La": 0.0, "Ca": 0.01}, "lowest_empty_state_shares": {"O": 0.39, "Si": 0.0, "Hf": 0.61, "La": 0.0, "Ca": 0.0}, "threshold_shift_V": -0.02, "largest_force_left_eV_per_angstrom": 0.109, "dopants": {"Ca": {"effective_coordination_number": 5.01, "oxygen_bond_angstrom": 2.368, "share_of_its_oxygens_on_Si": 0.7, "share_of_its_oxygens_on_Hf": 0.33}, "La": {"effective_coordination_number": 6.52, "oxygen_bond_angstrom": 2.48, "share_of_its_oxygens_on_Si": 0.64, "share_of_its_oxygens_on_Hf": 0.36}}, "Si_O_Si_bridges": 41, "oxygens_on_one_Si": 14, "O_O_bonds": 0}, "structure_from_the_learned_potentials": {"cell_angstrom": [10.5, 10.5, 29.0], "elements": "O O Si O O Si O O O O Si Si O Si O O Si Si Si O Si O O O Si Si O O O O Si Si O O O O Si O O O O O Si O Si Si O Si O O O O Si O O O O O O O O Si O Si Si Si O O Si O O O O O Hf O O O O O O Hf Hf Hf Hf O Hf Hf O O O O O O O Hf O Hf O O O O O O Hf O Hf Hf O O Hf O Hf O O O O O Hf Hf Hf O O Hf O O O Hf O O O Hf Hf O O Hf O O O O Hf Hf O O La O Ca O Ca O O Ca O O Ca Ca La O Ca O O", "tags": "10011100110111100111001010010100011010000001010000110001011001111111010121122121211112211111222221211221122211222122111111112222111221221211222211111111111111111", "positions_angstrom": [[1.373, 6.666, 10.891], [4.109, 6.675, 7.592], [1.584, 4.051, 8.115], [8.797, 0.868, 12.773], [7.83, 5.447, 10.822], [1.374, 5.064, 11.104], [2.352, 7.379, 5.839], [8.678, 5.124, 7.732], [4.24, 1.905, 10.328], [8.839, 3.248, 9.839], [1.629, 8.667, 6.559], [8.776, 7.609, 13.676], [2.883, 0.4, 13.552], [0.909, 9.712, 9.077], [6.233, 1.608, 12.196], [1.655, 8.47, 8.186], [7.398, 9.168, 8.648], [3.254, 9.712, 12.523], [7.674, 1.995, 13.004], [4.038, 2.808, 12.856], [3.836, 0.393, 6.417], [2.869, 3.189, 7.647], [4.764, 5.15, 13.722], [0.127, 3.354, 7.951], [3.498, 4.264, 13.431], [7.943, 5.652, 6.368], [7.91, 9.407, 5.548], [10.169, 0.021, 8.556], [6.96, 10.434, 7.728], [0.421, 9.088, 10.539], [5.672, 6.67, 8.012], [6.789, 10.482, 6.107], [5.194, 10.15, 5.867], [1.948, 0.432, 9.517], [4.618, 9.088, 13.115], [5.534, 3.272, 6.773], [0.794, 7.967, 11.652], [0.074, 8.82, 6.072], [6.182, 8.06, 8.708], [6.534, 6.389, 6.681], [7.602, 4.289, 5.496], [2.514, 9.981, 6.165], [3.943, 3.288, 6.418], [3.814, 9.986, 10.894], [9.007, 8.393, 6.274], [2.519, 5.266, 15.979], [3.984, 0.674, 8.023], [2.973, 6.073, 6.586], [8.116, 2.613, 7.399], [3.692, 1.853, 5.663], [10.352, 4.619, 11.496], [1.78, 4.322, 9.724], [9.042, 3.619, 8.247], [3.614, 4.779, 5.764], [7.008, 1.477, 5.463], [5.552, 6.646, 11.382], [8.846, 6.849, 5.721], [2.384, 4.724, 12.317], [8.286, 6.167, 14.212], [8.65, 8.45, 7.872], [5.913, 5.393, 8.98], [3.538, 0.61, 9.638], [8.221, 3.405, 12.418], [8.823, 4.242, 11.179], [5.027, 2.581, 11.578], [6.181, 5.424, 10.617], [10.014, 7.546, 12.529], [5.679, 3.942, 11.074], [7.038, 2.917, 6.233], [7.65, 9.676, 10.121], [1.665, 5.462, 7.337], [0.946, 5.528, 16.357], [0.445, 5.935, 23.531], [9.25, 5.86, 19.864], [2.643, 4.376, 19.423], [8.085, 7.677, 21.522], [5.365, 0.681, 21.717], [1.509, 9.368, 19.663], [8.13, 2.425, 23.476], [3.761, 0.396, 17.8], [0.44, 2.436, 23.536], [5.24, 9.493, 17.697], [2.748, 7.726, 19.364], [0.1, 5.97, 18.186], [5.239, 5.883, 17.862], [0.438, 9.438, 23.537], [6.837, 4.176, 23.104], [8.055, 7.655, 19.443], [9.216, 9.476, 19.886], [3.134, 6.632, 15.428], [2.622, 4.037, 14.852], [6.391, 0.781, 17.722], [8.085, 4.174, 21.518], [8.129, 9.422, 23.482], [5.364, 4.181, 21.714], [1.587, 7.687, 23.108], [0.115, 0.683, 21.72], [2.691, 0.52, 19.469], [2.835, 7.692, 21.521], [3.659, 2.504, 19.544], [10.473, 2.163, 15.934], [8.085, 0.673, 21.524], [5.364, 7.684, 21.716], [0.945, 3.899, 18.533], [5.061, 2.235, 17.829], [0.112, 7.686, 21.721], [4.249, 2.432, 22.003], [6.836, 7.677, 23.107], [6.092, 3.991, 17.825], [4.247, 7.703, 17.945], [1.585, 0.686, 23.111], [8.134, 5.921, 23.477], [9.5, 2.43, 22.005], [6.784, 9.177, 19.044], [5.688, 2.429, 23.531], [2.881, 9.438, 23.481], [6.277, 6.255, 16.314], [9.135, 2.418, 19.758], [7.682, 4.089, 19.354], [0.126, 9.501, 18.163], [10.181, 2.459, 17.853], [8.904, 4.219, 17.7], [6.756, 6.067, 19.232], [7.761, 0.661, 19.339], [2.836, 4.184, 21.518], [2.886, 5.936, 23.472], [2.883, 2.439, 23.479], [9.502, 5.93, 22.004], [9.547, 8.494, 14.827], [7.325, 2.079, 14.582], [4.027, 5.874, 19.83], [9.498, 9.433, 22.008], [6.834, 0.676, 23.108], [6.613, 2.359, 19.658], [5.692, 5.93, 23.528], [4.253, 5.933, 21.999], [9.351, 7.679, 17.926], [0.114, 4.181, 21.72], [1.038, 1.086, 18.534], [0.705, 9.971, 16.309], [1.59, 4.184, 23.106], [4.248, 9.433, 22.006], [5.687, 9.429, 23.534], [2.835, 0.69, 21.524], [9.161, 0.251, 15.2], [5.605, 9.344, 15.828], [5.198, 0.696, 14.462], [9.06, 0.568, 17.761], [6.083, 8.759, 11.382], [4.029, 9.427, 19.911], [4.395, 2.152, 16.027], [1.223, 7.95, 15.397], [1.494, 6.066, 19.664], [7.457, 8.412, 13.181], [9.245, 0.624, 10.457], [2.18, 1.566, 15.439], [5.54, 7.22, 14.298], [1.994, 8.624, 12.576], [7.677, 4.552, 15.558], [3.359, 4.809, 17.418], [1.336, 7.728, 17.812]]}, "structure_after_r2SCAN": {"cell_angstrom": [10.5, 10.5, 29.0], "elements": "O O Si O O Si O O O O Si Si O Si O O Si Si Si O Si O O O Si Si O O O O Si Si O O O O Si O O O O O Si O Si Si O Si O O O O Si O O O O O O O O Si O Si Si Si O O Si O O O O O Hf O O O O O O Hf Hf Hf Hf O Hf Hf O O O O O O O Hf O Hf O O O O O O Hf O Hf Hf O O Hf O Hf O O O O O Hf Hf Hf O O Hf O O O Hf O O O Hf Hf O O Hf O O O O Hf Hf O O La O Ca O Ca O O Ca O O Ca Ca La O Ca O O", "tags": "10011100110111100111001010010100011010000001010000110001011001111111010121122121211112211111222221211221122211222122111111112222111221221211222211111111111111111", "positions_angstrom": [[1.318, 6.597, 10.796], [4.109, 6.675, 7.592], [1.584, 4.051, 8.115], [8.831, 0.872, 12.47], [7.874, 5.428, 10.781], [1.422, 5.011, 11.09], [2.352, 7.379, 5.839], [8.678, 5.124, 7.732], [4.191, 1.897, 10.185], [8.859, 3.245, 9.843], [1.629, 8.667, 6.559], [8.605, 7.512, 13.441], [2.758, 0.321, 13.326], [0.862, 9.728, 8.994], [6.282, 1.522, 11.861], [1.655, 8.47, 8.186], [7.398, 9.168, 8.648], [3.116, 9.619, 12.338], [7.644, 1.901, 12.769], [4.059, 2.62, 12.668], [3.836, 0.393, 6.417], [2.869, 3.189, 7.647], [4.935, 4.746, 13.8], [0.127, 3.354, 7.951], [3.58, 4.048, 13.324], [7.943, 5.652, 6.368], [7.91, 9.407, 5.548], [10.155, 0.023, 8.392], [6.96, 10.434, 7.728], [0.336, 9.062, 10.409], [5.672, 6.67, 8.012], [6.789, 10.482, 6.107], [5.194, 10.15, 5.867], [1.856, 0.48, 9.458], [4.477, 8.978, 12.89], [5.534, 3.272, 6.773], [0.657, 7.9, 11.48], [0.074, 8.82, 6.072], [6.182, 8.06, 8.708], [6.534, 6.389, 6.681], [7.602, 4.289, 5.496], [2.514, 9.981, 6.165], [3.943, 3.288, 6.418], [3.704, 9.93, 10.743], [9.007, 8.393, 6.274], [2.347, 5.056, 15.596], [3.984, 0.674, 8.023], [2.973, 6.073, 6.586], [8.116, 2.613, 7.399], [3.692, 1.853, 5.663], [10.408, 4.538, 11.552], [1.787, 4.258, 9.718], [9.042, 3.619, 8.247], [3.614, 4.779, 5.764], [7.008, 1.477, 5.463], [5.595, 6.595, 11.415], [8.846, 6.849, 5.721], [2.582, 4.739, 12.188], [7.939, 6.089, 13.785], [8.65, 8.45, 7.872], [5.913, 5.393, 8.98], [3.449, 0.604, 9.568], [8.164, 3.407, 12.412], [8.86, 4.233, 11.202], [5.047, 2.518, 11.388], [6.224, 5.395, 10.599], [9.842, 7.461, 12.286], [5.691, 3.915, 11.001], [7.038, 2.917, 6.233], [7.661, 9.685, 10.106], [1.665, 5.462, 7.337], [0.773, 5.328, 15.896], [0.22, 5.712, 23.051], [9.037, 5.622, 19.387], [2.41, 4.163, 18.962], [7.86, 7.454, 21.042], [5.14, 0.458, 21.237], [1.295, 9.16, 19.185], [7.905, 2.202, 22.997], [3.52, 0.207, 17.314], [0.215, 2.212, 23.056], [5.003, 9.283, 17.321], [2.512, 7.501, 18.895], [-0.128, 5.74, 17.691], [5.05, 5.691, 17.483], [0.213, 9.215, 23.057], [6.613, 3.953, 22.624], [7.834, 7.428, 18.971], [9.01, 9.258, 19.415], [3.003, 6.379, 14.977], [2.521, 3.776, 14.573], [6.174, 0.543, 17.328], [7.861, 3.951, 21.039], [7.905, 9.198, 23.002], [5.14, 3.958, 21.234], [1.362, 7.464, 22.628], [-0.11, 0.46, 21.24], [2.463, 0.323, 18.992], [2.61, 7.469, 21.041], [3.457, 2.289, 19.114], [10.324, 1.92, 15.491], [7.86, 0.45, 21.044], [5.14, 7.461, 21.236], [0.746, 3.672, 18.039], [4.904, 2.047, 17.464], [-0.112, 7.463, 21.241], [4.025, 2.209, 21.523], [6.611, 7.454, 22.627], [5.916, 3.814, 17.351], [4.006, 7.484, 17.504], [1.36, 0.463, 22.631], [7.91, 5.698, 22.997], [9.276, 2.207, 21.526], [6.577, 8.942, 18.615], [5.464, 2.206, 23.051], [2.656, 9.214, 23.002], [6.178, 6.233, 16.064], [8.933, 2.186, 19.286], [7.498, 3.896, 18.879], [-0.072, 9.263, 17.692], [9.96, 2.257, 17.367], [8.708, 4.012, 17.226], [6.53, 5.836, 18.877], [7.578, 0.435, 18.868], [2.611, 3.961, 21.038], [2.661, 5.713, 22.992], [2.658, 2.216, 23.0], [9.278, 5.707, 21.525], [9.454, 8.199, 14.653], [7.192, 1.826, 14.312], [3.801, 5.663, 19.388], [9.274, 9.21, 21.528], [6.609, 0.453, 22.628], [6.426, 2.165, 19.19], [5.467, 5.707, 23.048], [4.028, 5.71, 21.52], [9.149, 7.46, 17.484], [-0.11, 3.958, 21.24], [0.829, 0.907, 18.078], [0.65, 9.781, 15.902], [1.365, 3.96, 22.626], [4.023, 9.21, 21.527], [5.463, 9.206, 23.055], [2.611, 0.467, 21.045], [9.064, 0.004, 14.756], [5.354, 9.143, 15.467], [5.101, 0.551, 14.179], [8.863, 0.331, 17.274], [6.013, 8.776, 11.242], [3.812, 9.223, 19.427], [4.294, 2.011, 15.662], [1.171, 7.776, 14.959], [1.262, 5.839, 19.18], [7.401, 8.549, 13.067], [9.196, 0.744, 10.208], [2.046, 1.243, 15.282], [5.43, 7.093, 14.007], [1.835, 8.546, 12.449], [7.175, 4.355, 15.011], [3.163, 4.634, 17.029], [1.13, 7.504, 17.343]]}, "run_times": ["melt and quench of 2 cells with the learned potential PET-MAD, 64 runs (161 atoms): 1,942 to 5,912 s each on 4 vCPUs (AMD EPYC, Intel Xeon).", "r²SCAN relaxation, 128 runs (161 atoms): 113 to 760 s each on 16 vCPUs (AMD EPYC, Intel Xeon).", "HSE06 single point, 4 runs (161 atoms): 579 to 783 s each on 16 vCPUs (AMD EPYC, Intel Xeon)."]}